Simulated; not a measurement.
{"step": "AlHF* → AlH* + F*", "face": "Mo(110)", "about": "Part of a network of reactions for the thermal atomic layer deposition of Mo on itself. The slab was cut from the crystal at rev-vdW-DF2's lattice (a = 3.149 Å), and is 6.7 Å thick, with its lowest 50% of atoms held. In rev-vdW-DF2's tests of this slab with Cl, CO and an adatom, a finer k-mesh than the energies' moved an energy of adsorption by up to 0.03 eV (1.5%), a wider cell (where the site was the same) by 0.02 eV (0.8%), and more held layers by 0.02 eV (0.9%), where the percentages are of those energies' mean size. ", "method": "Plane-wave PAW DFT in our DFT code. rev-vdW-DF2 made the structures and vibrations, from starts that learned potentials proposed, and r²SCAN+rVV10, optB88-vdW and RPBE are single points on those structures. optB88-vdW is close kin to rev-vdW-DF2, so their agreement shows little, and RPBE has no dispersion, so it binds large fragments too weakly. A star marks what is adsorbed. Each fragment is alone in its cell on a clean face, where a film that grows is crowded and rough. Energies are electronic, with no zero-point energy unless they say so. The slab is Mo64, with its lowest 32 atoms held, in a cell of 1.12 nm² by 22.5 Å, with a dipole correction. Its k-mesh is 2×2 shifted for structures and 3×3 for energies, which are extrapolated from a Gaussian smearing of 0.2 eV. Each energy had a search for lower electronic states. rev-vdW-DF2's also tested for a magnet, and the other methods have spin only where it found one. Wavenumbers are with the slab held still, so by the reduced mass the stretch of a bond to one of its atoms is too low, by up to about half where that atom is much the lighter. Reactants and products are each at their lowest found, and apart, from runs that aren't among those timed here. Atoms count as bonded within 1.22 times the sum of their covalent radii plus 0.1 Å, and hollows of different stacking aren't told apart.", "search": "The learned potential PET-MAD began 18 scans and 40 guesses with the bonds half made, and refined the lowest, which it also tried at 24 other places. Another learned potential climbed from 32 copies of the lowest tops. DFT tried 4 of the lowest paths, and a lower one may exist. Moves between sites and conformers are taken to be faster than the step. One calculator jumped between all these structures, which is the likely cause of any warning on its trajectory's energy.", "known_errors": ["Against 15 barriers of small molecules on Ru, Rh, Ir and NiAl, derived from measurements (three are those of functionals that match molecular beams, one of them RPBE), the mean absolute error was 0.41 eV (46% of the mean size) in rev-vdW-DF2, 0.50 (55%) in r²SCAN+rVV10, 0.35 (39%) in optB88-vdW and 0.16 (18%) in RPBE. On average rev-vdW-DF2 put the 7 from the gas 0.56 eV (77%) too low, the 5 splittings on the surface 0.29 eV (31%) too low and the 3 recombinations 0.28 eV (22%) too high. In rev-vdW-DF2, 29 differences between them of over 0.2 eV (0.87 on average) were 58% off, and 86% had the right sign. So rev-vdW-DF2 missed our pass mark (0.2 eV and 25%, with differences under 50% off and 85% right in sign). RPBE met it. Trends between faces are barely tested. No measured case had a halogen, a precursor or a large ligand, or was on Mo or a silicide.", "In all 26 whole reactions that were checked against tabulated enthalpies (of metal halides, carbonyls and RuO₄), all four methods put the way from the gaseous precursor to the film too far uphill, by a mean 1.6 to 1.9 eV a molecule (47% to 57% of the mean size). Their spread doesn't show this error, and how it's shared among the steps is unknown.", "A random 162 steps were searched again on PET-MAD alone, about three times as hard and from another seed. In rev-vdW-DF2 its top was over 0.1 eV lower (about 14% of a typical barrier) in 24, and that much higher in 11. Only 10 of the lower ones were converged saddles that lead to the products, and those were at most 0.5 eV lower.", "As a test of the program alone, VASP made r²SCAN+rVV10 single points on the same structures for 1099 steps of smaller fragments without spin. Its barriers differed from our DFT code's by a mean 0.004 eV (0.6% of their mean size), and by at most 0.03."], "outcome": "The top is a saddle that was converged on DFT's forces, with a negative curvature along its mode. DFT relaxations from its two sides gave the structures before and after it. Those could stop at 0.05 eV/Å, so either may be a shelf and no true minimum.", "top_above_the_reactants_eV": {"rev-vdW-DF2": 1.08, "r²SCAN+rVV10": 1.13, "optB88-vdW": 1.04, "RPBE": 1.25, "range": "0.21 eV, 19% of their mean size (0.09 eV without RPBE)"}, "reaction_energy_eV": {"rev-vdW-DF2": 0.71, "r²SCAN+rVV10": 0.68, "optB88-vdW": 0.71, "RPBE": 1.0, "range": "0.32 eV, 41% of their mean size (0.03 eV without RPBE)", "signs": "agree"}, "rates": {"about": "By transition-state theory, at kT/h over the highest in free energy of the top and the two sides, with no tunnelling, diffusion or count of equivalent paths. Where two fragments meet, a constant is per site, and is to be multiplied by both coverages. The adsorbate's atoms vibrate harmonically on a rigid slab, with imaginary modes and those under 50 cm⁻¹ raised to that, which understates the entropy of what is loosely bound.", "°C": [200, 300, 400], "forward": {"rev-vdW-DF2_zero_point_change_to_the_top_eV": -0.03, "rev-vdW-DF2_prefactor_over_the_top_at_300_°C_per_s": "2.8e+12", "log10_rate_constant_per_s": {"rev-vdW-DF2": [1.1, 3.1, 4.6], "r²SCAN+rVV10": [0.7, 2.8, 4.2], "optB88-vdW": [1.6, 3.5, 4.9], "RPBE": [-0.7, 1.6, 3.3], "range": [2.3, 1.9, 1.6], "range_without_RPBE": [0.9, 0.7, 0.7]}}, "backward": {"rev-vdW-DF2_zero_point_change_to_the_top_eV": -0.01, "rev-vdW-DF2_prefactor_over_the_top_at_300_°C_per_s": "4.5e+12", "log10_rate_constant_per_s": {"rev-vdW-DF2": [8.7, 9.4, 9.9], "r²SCAN+rVV10": [7.9, 8.7, 9.3], "optB88-vdW": [9.2, 9.8, 10.3], "RPBE": [10.0, 10.5, 10.8], "range": [2.1, 1.8, 1.5], "range_without_RPBE": [1.3, 1.1, 1.0]}}}, "in_rev-vdW-DF2": {"apart": {"AlHF*": "Al to 3 Mo; H to 1 Mo", "AlH*": "Al to 4 Mo; H to 1 Mo", "F*": "F to 3 Mo"}, "along_the_path": {"before": {"eV_against_the_top_on_the_structures_mesh": -0.39, "parting_Al1–F2_Å": 1.78, "bonded": "Al to 4 Mo; F to 1 Mo"}, "top": {"eV_against_the_top_on_the_structures_mesh": 0.0, "parting_Al1–F2_Å": 2.33, "bonded": "Al to 4 Mo; F to 2 Mo"}, "after": {"eV_against_the_top_on_the_structures_mesh": -0.26, "parting_Al1–F2_Å": 3.53, "bonded": "Al to 4 Mo; F to 3 Mo"}}, "at_the_top": {"bonds_to_the_slab_Å": {"Al1–Mo(s)": [2.64, 2.69, 3.01, 3.08], "F2–Mo(s)": [2.17, 2.31]}, "own_bonds_Å": {"Al1–F2": 2.33, "Al1–H3": 1.59}, "bader_charge_e": -0.26, "bader_charges_e": {"Al1": 1.2, "F2": -0.78, "H3": -0.67}, "work_function_eV": {"clean": 4.84, "with_it": 5.01}, "d_band_centre_of_the_bonded_atoms_when_clean_eV": -0.21, "largest_move_of_a_slab_atom_Å": 0.11, "wavenumbers_cm-1": "161i 74 122 156 274 337 367 483 1870", "structure_Å": "Al1 0.00 0.00 2.12; F2 -1.97 -1.19 1.79; H3 -0.08 -0.11 3.70; Mo(s) -0.78 -1.45 -0.01; Mo(s) -1.67 1.32 -0.01; Mo(s) 1.88 -1.33 0.07; Mo(s) 1.04 1.23 0.03; Mo(s) -3.52 -1.28 0.09"}}, "run_times": ["a search for a fragment's poses with the learned potential PET-MAD (67 atoms): 119 s on 16 vCPUs (Intel Xeon).", "a search for a step's saddles with the learned potential PET-MAD (67 atoms): 683 s on 16 vCPUs (AMD EPYC).", "rev-vdW-DF2 search for a saddle and its ends in our DFT code, with the learned potential PET-MAD choosing the steps, 2 runs (67 atoms): 1,272 to 1,772 s each on 16 vCPUs (Intel Xeon).", "rev-vdW-DF2 relaxation of a slab in our DFT code (64 atoms): 29 s on 16 vCPUs (AMD EPYC).", "rev-vdW-DF2 single point on a slab in our DFT code, with a search for lower electronic states, 3 runs (64 to 67 atoms): 19 to 366 s each on 16 vCPUs (AMD EPYC, Intel Xeon).", "r²SCAN+rVV10 single point on a slab in our DFT code, with a search for lower electronic states, 2 runs (64 to 67 atoms): 123 to 275 s each on 16 vCPUs (AMD EPYC).", "optB88-vdW single point on a slab in our DFT code, with a search for lower electronic states, 2 runs (64 to 67 atoms): 37 to 90 s each on 16 vCPUs (AMD EPYC, Intel Xeon).", "RPBE single point on a slab in our DFT code, with a search for lower electronic states, 2 runs (64 to 67 atoms): 32 to 86 s each on 16 vCPUs (AMD EPYC, Intel Xeon).", "searches for saddles and their ends with a learned potential, and not DFT (67 atoms): 16 s on one shared H100.", "rev-vdW-DF2 force constants of an adsorbate by finite differences in our DFT code (67 atoms): 231 s on 16 vCPUs (AMD EPYC)."]}